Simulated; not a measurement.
{"formula": "C20H22CdN8O6", "space_group": "P-1", "property": "electric field gradients and quadrupole couplings", "method": {"name": "r²SCAN+rVV10", "program": "dft", "known_error": "In our tests on 74 crystals, 83 quadrupole couplings of various elements lay typically 10% from the measured ones, and within 25% four times in five, though small ones can be far off."}, "notes": ["The gradients are for atoms at rest. Vzz is the tensor's principal value of largest size. A coupling is the size of eQVzz/h, for the isotope's tabulated quadrupole moment Q (Stone, IAEA, INDC(NDS)-0833, 2021). A site's number counts its element's sites in the structure's order.", "Our tests had no ²H, and no ¹⁴N in a molecule. Where water or a CH₃, NH₃ or NH₄ group turns, a measured coupling is an average, and can be far smaller.", "The remaining notes are on the crystal's structure and ground state.", "The gap in r²SCAN+rVV10 is typically 20 to 30% too narrow, by our tests."], "caution": "Some of these results are doubtful; see the notes after them.", "values": {"sites": {"Cd": {"Vzz_1e21_V_per_m2": -7.33, "asymmetry": 0.24}, "C1": {"Vzz_1e21_V_per_m2": 2.42, "asymmetry": 0.25}, "C2": {"Vzz_1e21_V_per_m2": 3.25, "asymmetry": 0.24}, "C3": {"Vzz_1e21_V_per_m2": 2.63, "asymmetry": 0.9}, "C4": {"Vzz_1e21_V_per_m2": 3.57, "asymmetry": 0.62}, "C5": {"Vzz_1e21_V_per_m2": -3.09, "asymmetry": 0.76}, "C6": {"Vzz_1e21_V_per_m2": 3.3, "asymmetry": 0.21}, "C7": {"Vzz_1e21_V_per_m2": 2.13, "asymmetry": 0.23}, "C8": {"Vzz_1e21_V_per_m2": 3.17, "asymmetry": 0.13}, "C9": {"Vzz_1e21_V_per_m2": -3.26, "asymmetry": 0.14}, "C10": {"Vzz_1e21_V_per_m2": 3.54, "asymmetry": 0.07}, "O1": {"Vzz_1e21_V_per_m2": -13.4, "asymmetry": 0.55, "isotope": "17O", "quadrupole_coupling_size_MHz": 8.32, "highest_NQR_line_MHz": 2.37}, "O2": {"Vzz_1e21_V_per_m2": -21.6, "asymmetry": 0.76, "isotope": "17O", "quadrupole_coupling_size_MHz": 13.4, "highest_NQR_line_MHz": 3.68}, "O3": {"Vzz_1e21_V_per_m2": -21.5, "asymmetry": 0.79, "isotope": "17O", "quadrupole_coupling_size_MHz": 13.3, "highest_NQR_line_MHz": 3.65}, "N1": {"Vzz_1e21_V_per_m2": -2.26, "asymmetry": 0.3, "Vzz_axis": "at 61° to its shortest bond (to O)", "isotope": "14N", "quadrupole_coupling_size_MHz": 1.12, "highest_NQR_line_MHz": 0.919}, "N2": {"Vzz_1e21_V_per_m2": 6.76, "asymmetry": 0.34, "Vzz_axis": "at 29° to its shortest bond (to C)", "isotope": "14N", "quadrupole_coupling_size_MHz": 3.34, "highest_NQR_line_MHz": 2.79}, "N3": {"Vzz_1e21_V_per_m2": -7.06, "asymmetry": 0.11, "Vzz_axis": "at 85° to its shortest bond (to C)", "isotope": "14N", "quadrupole_coupling_size_MHz": 3.49, "highest_NQR_line_MHz": 2.72}, "N4": {"Vzz_1e21_V_per_m2": -2.89, "asymmetry": 0.96, "Vzz_axis": "towards a neighbouring C", "isotope": "14N", "quadrupole_coupling_size_MHz": 1.43, "highest_NQR_line_MHz": 1.42}, "H1": {"Vzz_1e21_V_per_m2": 2.81, "asymmetry": 0.08, "isotope": "2H", "quadrupole_coupling_size_MHz": 0.194, "highest_NQR_line_MHz": 0.15}, "H2": {"Vzz_1e21_V_per_m2": 2.46, "asymmetry": 0.07, "isotope": "2H", "quadrupole_coupling_size_MHz": 0.17, "highest_NQR_line_MHz": 0.131}, "H3": {"Vzz_1e21_V_per_m2": 2.89, "asymmetry": 0.04, "isotope": "2H", "quadrupole_coupling_size_MHz": 0.2, "highest_NQR_line_MHz": 0.152}, "H4": {"Vzz_1e21_V_per_m2": 2.81, "asymmetry": 0.06, "isotope": "2H", "quadrupole_coupling_size_MHz": 0.194, "highest_NQR_line_MHz": 0.148}, "H5": {"Vzz_1e21_V_per_m2": 2.73, "asymmetry": 0.07, "isotope": "2H", "quadrupole_coupling_size_MHz": 0.188, "highest_NQR_line_MHz": 0.145}, "H6": {"Vzz_1e21_V_per_m2": 2.89, "asymmetry": 0.04, "isotope": "2H", "quadrupole_coupling_size_MHz": 0.2, "highest_NQR_line_MHz": 0.151}, "H7": {"Vzz_1e21_V_per_m2": 2.69, "asymmetry": 0.09, "isotope": "2H", "quadrupole_coupling_size_MHz": 0.186, "highest_NQR_line_MHz": 0.144}, "H8": {"Vzz_1e21_V_per_m2": 2.66, "asymmetry": 0.07, "isotope": "2H", "quadrupole_coupling_size_MHz": 0.184, "highest_NQR_line_MHz": 0.141}, "H9": {"Vzz_1e21_V_per_m2": 2.74, "asymmetry": 0.07, "isotope": "2H", "quadrupole_coupling_size_MHz": 0.189, "highest_NQR_line_MHz": 0.145}, "H10": {"Vzz_1e21_V_per_m2": 2.8, "asymmetry": 0.1, "isotope": "2H", "quadrupole_coupling_size_MHz": 0.193, "highest_NQR_line_MHz": 0.15}, "H11": {"Vzz_1e21_V_per_m2": 2.76, "asymmetry": 0.07, "isotope": "2H", "quadrupole_coupling_size_MHz": 0.191, "highest_NQR_line_MHz": 0.146}}}, "structure": {"cell": {"a": 5.572, "b": 9.634, "c": 11.041, "alpha": 69.09, "beta": 79.4, "gamma": 83.13}, "sites": [["Cd", "1a", 0, 0, 0], ["C", "2i", 0.0161, 0.6035, 0.2054], ["C", "2i", 0.0426, 0.5357, 0.7075], ["C", "2i", 0.0939, 0.3929, 0.3941], ["C", "2i", 0.1643, 0.1201, 0.2013], ["C", "2i", 0.2129, 0.6735, 0.2185], ["C", "2i", 0.2949, 0.4578, 0.4061], ["C", "2i", 0.3538, 0.5967, 0.3188], ["C", "2i", 0.4508, 0.3161, 0.1153], ["C", "2i", 0.4668, 0.8666, 0.1337], ["C", "2i", 0.4768, 0.1151, 0.3283], ["O", "2i", 0.0601, 0.1658, 0.1019], ["O", "2i", 0.1443, 0.1931, 0.5807], ["O", "2i", 0.1521, 0.8051, 0.5229], ["N", "2i", 0.0254, 0.2516, 0.4895], ["N", "2i", 0.2647, 0.8146, 0.1322], ["N", "2i", 0.3464, 0.1859, 0.2171], ["N", "2i", 0.3539, 0.0797, 0.8681], ["H", "2i", 0.0865, 0.3392, 0.8746], ["H", "2i", 0.1095, 0.0197, 0.2846], ["H", "2i", 0.1932, 0.5909, 0.7165], ["H", "2i", 0.3406, 0.3548, 0.0365], ["H", "2i", 0.3433, 0.9287, 0.7049], ["H", "2i", 0.4016, 0.3976, 0.4834], ["H", "2i", 0.3744, 0.0235, 0.3999], ["H", "2i", 0.3613, 0.7125, 0.922], ["H", "2i", 0.451, 0.4039, 0.1564], ["H", "2i", 0.5089, 0.6494, 0.3268], ["H", "2i", 0.4998, 0.1957, 0.3731]], "relaxed_in": "r²SCAN+rVV10", "starting_structure": "a measured one from the Crystallography Open Database"}, "ground_state": {"method": "r²SCAN+rVV10", "program": "dft", "energy_above_hull_meV_per_atom": 315, "magnetic_order": "none"}, "notes_on_the_results": {"notes": ["By Löwdin's projections, N2's p orbital along the axis of Vzz holds 1.12 electrons, and the two across it 1.49 each on average; N3's p orbital along the axis of Vzz holds 1.52 electrons, and the two across it 1.18 each on average; N4's p orbital along the axis of Vzz holds 1.44 electrons, and the two across it 1.27 each on average. These counts move charge from anions to cations, so they compare only between sites with like neighbours, and to about 0.03 electron. In our tests such counts followed large changes of a gradient, but not always those of about 10%.", "Where the asymmetry is near 1, Vzz's sign and axis say little.", "The remaining notes are on the crystal's structure and ground state.", "Its volume ends 7% smaller than in the measured structure from which it began. The calculation leaves out thermal and zero-point expansion."]}, "run_times": {"this_property": ["r²SCAN+rVV10 single point with electric field gradients (57 atoms, 72 k-points): 27 s on 16 vCPUs (AMD EPYC).", "r²SCAN+rVV10 single point (57 atoms, 72 k-points): 42 s on 16 vCPUs (AMD EPYC).", "Together these used 18 vCPU-minutes."]}}